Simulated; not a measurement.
{"formula": "CsLi(NH2)2", "space_group": "P6_222", "property": "Pockels effect", "method": {"name": "r²SCAN perturbation theory for χ⁽²⁾, the Raman tensors, the Born charges and the vibrations at Γ, in a clamped cell at 0 K and at low optical frequency", "program": "The DFT code, with our own scripts for combining those by Veithen, Gonze and Ghosez's formula", "known_error": "In our tests on ten bulk crystals with gaps over 1.5 eV in r²SCAN, a main entry was typically 16% from the measured one and 0.6 to 1.3 times it, but three or four times off against films of AlN and GaN, and other entries were rougher."}, "notes": ["r is in Voigt's notation, with x along a and z along c. Symmetry gives the entries that aren't listed, and all change sign in the inverted crystal.", "Each largest value is over all polarisations of the light and directions of the field. The field's sense, which isn't given, is the one that makes r positive, and its parts' signs follow that.", "A field E changes the refractive index n by −n³rE/2.", "The groups that contain hydrogen are held in one orientation here. In a real crystal such groups often turn or are disordered, which can average their share of the effect away.", "The remaining notes are on the crystal's structure and ground state.", "The gap in r²SCAN is typically 20 to 30% too narrow, by our tests."], "structure": {"cell": {"a": 6.319, "c": 8.3}, "sites": [["Cs", "3c", 0.5, 0, 0], ["Li", "3b", 0, 0, 0.5], ["N", "6i", 0.1439, 0.2878, 0], ["H", "12k", 0.0957, 0.4039, 0.052]], "relaxed_in": "r²SCAN", "starting_structure": "a calculated one from the Materials Project"}, "values": {"largest_r_pm_per_V": 0.94, "largest_n3r_pm_per_V": 4.7, "largest_n3r_over_the_permittivity_along_the_field_pm_per_V": 0.41, "of_the_largest_r": {"light_polarised": "at θ = 45° from z, at any φ", "field": "at θ = 90° from z and at the light's φ plus 90°", "electrons_part_pm_per_V": 0.0, "ions_part_pm_per_V": 0.94, "clamped_permittivity_along_the_field": 11.5, "vibrations_that_give_most": [{"frequency_cm-1": 186, "part_pm_per_V": 0.81, "kinetic_energy": "62% on N and 37% on H"}, {"frequency_cm-1": 377, "part_pm_per_V": -0.43, "kinetic_energy": "46% on H and 45% on Li"}, {"frequency_cm-1": 309, "part_pm_per_V": 0.31, "kinetic_energy": "64% on H, 20% on Li and 16% on N"}]}, "r_pm_per_V": {"r41": 0.94}, "electrons_parts_pm_per_V": {"r41": 0.0}, "ions_parts_pm_per_V": {"r41": 0.94}, "refractive_indices_for_light_polarised": {"across c": 1.678, "along c": 1.737}}, "ground_state": {"method": "r²SCAN", "program": "dft", "energy_above_hull_meV_per_atom": 0, "magnetic_order": "none"}, "notes_on_the_results": {"notes": ["The electrons' response keeps r²SCAN's own gap, which is about 2.9 eV on its k-mesh, though a mesh can miss the band edges. The cell is clamped, as above its acoustic resonances, so the part that a piezoelectric strain adds is left out.", "An assumed error of 0.06 eV/Å² in the force constants could change the largest r by about 0.38 pm/V.", "The product n³r is largest for about the same light and field as r.", "The ratio of n³r to the clamped permittivity along the field is largest for about the same light and field as r."]}, "run_times": {"this_property": ["r²SCAN DFPT Raman tensors and χ⁽²⁾ with their ground state (24 atoms, 48 k-points, further k-points of its own for the field's response): 35 s on 16 vCPUs (AMD EPYC).", "r²SCAN DFPT Γ-point phonons, permittivity and Born charges with their ground state (24 atoms, 100 k-points, further k-points of its own for the field's response): 41 s on 16 vCPUs (AMD EPYC).", "Together these used 20 vCPU-minutes."]}}